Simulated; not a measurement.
{"formula": "C4H14Ga2N2Se5", "space_group": "C2/c", "property": "refractive index and optical absorption", "method": {"name": "r²SCAN+rVV10 by independent particles, moved to HSE06's gap, without excitons, local fields, phonons or spin–orbit coupling", "program": "dft", "known_error": "In our tests on 54 crystals with direct gaps over 1.2 eV, it missed the refractive index measured below the gap by 3% on average, while Abbe numbers were about a quarter too high, and absorption near the edge was often only half the measured."}, "notes": ["Local fields would lower the index and the absorption most for light polarised perpendicular to its chains.", "The onsets share the error of HSE06's gap. In our tests on 150 semiconductors to which it gave 1 to 4 eV, HSE06 missed the measured gap by 0.3 eV on average, and was up to about 1 eV too narrow in ionic ones.", "Coordinates of k are in the reciprocal axes of the conventional cell.", "The remaining notes are on the crystal's structure and ground state.", "The gap in r²SCAN+rVV10 is typically 20 to 30% too narrow, by our tests."], "values": {"refractive_index_at_long_wavelengths": 2.06, "electronic_permittivity": 4.25, "refractive_index_at_589_nm": 2.15, "refractive_index_at_589_nm_by_polarisation": {"along b": 2.08, "at 5° from a": 2.08, "nearly perpendicular to the ab plane": 2.29}, "birefringence_at_long_wavelengths": 0.173, "birefringence_at_589_nm": 0.216, "abbe_number": null, "onset_of_direct_absorption_at_1_per_μm_eV": 2.98, "onset_above_band_gap_eV": 0.31, "onset_of_direct_absorption_at_10_per_μm_eV": 4.26, "direct_absorption_at_589_nm_per_μm": 0, "efficiency_of_an_ideal_solar_cell_0.5_μm_thick_by_direct_absorption_percent": 4.7}, "structure": {"cell": {"a": 11.585, "b": 11.699, "c": 10.92, "beta": 109.26}, "sites": [["N", "8f", 0.2147, 0.0607, 0.1219], ["H", "8f", 0.0682, 0.0826, 0.9508], ["H", "8f", 0.131, 0.2602, 0.8837], ["H", "8f", 0.1414, 0.2755, 0.047], ["H", "8f", 0.1711, 0.0995, 0.1799], ["H", "8f", 0.2116, 0.0587, 0.9295], ["H", "8f", 0.1924, 0.4284, 0.8401], ["H", "8f", 0.1995, 0.0274, 0.6235], ["Ga", "8f", 0.1222, 0.2715, 0.4009], ["C", "8f", 0.1651, 0.1048, 0.9867], ["C", "8f", 0.183, 0.2328, 0.9824], ["Se", "4e", 0, 0.1335, 0.25], ["Se", "8f", 0.0125, 0.4521, 0.3628], ["Se", "8f", 0.1777, 0.2207, 0.6265]], "relaxed_in": "r²SCAN+rVV10", "starting_structure": "a measured one from the Crystallography Open Database"}, "ground_state": {"method": "r²SCAN+rVV10", "program": "dft", "energy_above_hull_meV_per_atom": 8, "magnetic_order": "none"}, "notes_on_the_results": {"notes": ["Every transition is moved up by 0.70 eV, which makes the least direct gap 2.70 eV, as in HSE06. The band gap in HSE06 is 2.67 eV, and without phonons nothing is absorbed between the two.", "The transition across r²SCAN+rVV10's least direct gap, at a point near k = (0.35, 0, 0.03), is weak: its Kane energy 2|p|²/m is 0.02 eV, as a mean over polarisations. The first transition at that point whose mean Kane energy is 1 eV or more lies 1.68 eV higher.", "Some polarisation reaches 1 per μm at 2.97 eV, and at 3.75 eV all of them do, a spread of 0.79 eV. The first polarisation lies at 21° from c and the last at 6° from a, 55° apart.", "Up to 10 eV, the mean ε₂, smoothed by 0.1 eV, has peaks of 0.50 at 3.2 eV, 5.9 at 6.3 eV and 6.2 at 7.6 eV.", "The mean index rises by 0.0812 from 656 to 486 nm, for an Abbe number of 14.2, which doesn't count, since the crystal absorbs at or near those wavelengths.", "Sunlight (AM1.5G) offers 4.3 mA/cm² above the band gap of 2.67 eV, of which a film 500 nm thick on a mirror, with no reflection at its front, absorbs 2.2. With only the radiative loss of a perfect absorber with that gap, a film's efficiency would be 4.7%."]}, "run_times": {"this_property": ["HSE06 single point with band energies (54 atoms, 18 k-points, bands at 6 k-points): 47 s on 32 vCPUs (AMD EPYC).", "r²SCAN+rVV10 single point with independent-particle optics (54 atoms, 30 k-points, 299 bands, k·p interpolation between the k-points): 71 s on 16 vCPUs (AMD EPYC).", "r²SCAN+rVV10 single point with independent-particle optics (54 atoms, 30 k-points, 1 k-point for the optics, 75 empty bands): 35 s on 16 vCPUs (AMD EPYC).", "Together these used 53 vCPU-minutes."]}}